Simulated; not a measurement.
{"formula": "FeCoRh", "space_group": "I4mm", "property": "magnetocrystalline anisotropy and orbital moments", "method": {"name": "r²SCAN with spin–orbit coupling, in the projected form, by second variation, summed by tetrahedra", "program": "dft", "known_error": "On 20 ferromagnetic metals in our tests, given their measured structures and orders, it had the measured easy direction for 16 and the anisotropy constant within a factor of two for 10, but another order can reverse its sign. r²SCAN has no unique form for spins that can tilt. On 60 random magnets with small cells, in the DFT code but with smearing, older PAW data and coarser k-meshes, the spin–orbit part in its multicollinear form, which we trust less, differed from the projected form's by a median of 21%, and had the other sign for 6. In the projected form, second variation came within 10% of self-consistent runs for 56 of the 58 of those that had both."}, "notes": ["The anisotropy is for 0 K, and includes the dipolar energy. We haven't tested the orbital moments against measurements.", "The remaining notes are on the crystal's structure and ground state.", "r²SCAN puts the magnetic metals Cr, Fe and Co too low in energy beside many of their compounds, so one that has been made can seem unstable, most of all where that element is among its competing phases.", "r²SCAN can give a metal moments that are too large, or that the real one lacks, and can choose the wrong order."], "caution": "The crystal's structure or ground state is in some doubt; see the notes after the results.", "structure": {"cell": {"a": 2.9, "c": 8.923}, "sites": [["Fe", "2a", 0, 0, 0], ["Co", "2a", 0, 0, 0.3504], ["Rh", "2a", 0, 0, 0.6721]], "relaxed_in": "r²SCAN", "starting_structure": "a calculated one from the Alexandria database"}, "values": {"anisotropy_constant_MJ_per_m3": -0.99, "anisotropy_energy_meV_per_magnetic_atom": -0.12, "easy_plane_at_right_angles_to": "c", "direction_is_clear_of_the_k_point_error": true, "field_that_turns_it_out_of_the_plane_T": 1.3, "spin_magnetisation_T": 1.86, "orbital_moments_μB": {"spins along c": {"Fe": 0.055, "Co": 0.065, "Rh": 0.06}, "spins along a": {"Fe": 0.055, "Co": 0.069, "Rh": 0.068}}}, "ground_state": {"method": "r²SCAN", "program": "dft", "energy_above_hull_meV_per_atom": 8, "magnetic_order": "ferromagnetic"}, "notes_on_the_results": {"notes": ["Spin–orbit coupling is added to the collinear state by second variation. In r²SCAN the spin moments within atomic spheres are Fe 3.17, Co 2.10, Rh 0.97 μB. The magnetic atoms are taken to be those of Fe and Co.", "The spins lie in the plane at right angles to c. Along c they cost 0.115 meV per magnetic atom more, so K = −0.99 MJ/m³, to within about 0.09 from the k-points and how they are summed.", "In meV per magnetic atom, the energy along a less that along c is made of −0.096 from spin–orbit coupling in second variation with smearing, −0.003 from removing the smearing and −0.017 from the dipolar fields between the atoms (without a sample's shape). Half the change in each element's spin–orbit energy is Fe −0.032, Co −0.071, Rh +0.007. That splits what two elements cause together equally between them, and would add up to the first part if second order were exact.", "Orbital moments are means over a site's atoms, projected on orthogonalised (Löwdin) atomic orbitals, in second variation, and positive where parallel to the atom's spin.", "As a magnet it has no easy axis, and so no magnetic hardness.", "The dipolar part is summed over the spin density of the run without spin–orbit coupling. It leaves out each atom's field on itself, taking an atom to be all the points that lie nearest to it. With touching spheres as the atoms, it would be −0.016 meV per magnetic atom, in place of −0.017.", "In its projected form, r²SCAN sees the spin density only along the direction that is being tested, so a tilt of the spins away from that direction has no exchange field.", "The finest k-mesh has 30,375 points. The directions' energies are summed on it by tetrahedra, which have no smearing but converge more slowly with the k-mesh. The density, the spin and orbital moments and the elements' shares have a Gaussian smearing of 0.1 eV. The PAW data and the cutoff, of 561 eV, are the defaults of the DFT code.", "The remaining notes are on the crystal's structure and ground state.", "The ground state leaves out spin–orbit coupling, which is strong on Rh, and can change or remove the moments, and with them the order and any gap."]}, "run_times": {"this_property": ["r²SCAN single point (3 atoms, 1,125 k-points, spin-polarised): 26 s on 4 vCPUs (Intel Xeon).", "NumPy and SciPy, dipolar sum over the spin density: 2 s on 4 vCPUs (Intel Xeon).", "r²SCAN single point with force-theorem magnetic anisotropy, continued from the converged state, 2 runs (3 atoms, 1,125 k-points, spin-polarised): 2.8 min (9,000-point k-mesh for the non-self-consistent bands) and 6.5 min (30,375-point k-mesh for the non-self-consistent bands) on 4 vCPUs (Intel Xeon).", "Together these used 39 vCPU-minutes."]}}